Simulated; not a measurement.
{"formula": "CdZn4O5", "space_group": "I-4m2", "property": "point defect", "of": {"defect": "Al on Zn's site", "site": ["Zn", "4e", 0, 0, 0.3914]}, "method": {"name": "DD-RSH-CAM supercell at one k-point, with the atoms held where r²SCAN left them after a search in PBEsol, and corrected for its size", "program": "VASP 6.6.1, with our DFT code for the band gap and the permittivities, and pydefect 0.10.1 for the correction", "known_error": "Seventeen donors' levels were 0.19 eV from measured ones on average, but the six deeper than 0.1 eV were 0.4 off and the worst 1.7."}, "notes": ["Charges from +1 to −1 were calculated, in a supercell of 90 atoms whose images lie 9.8 Å apart. There, at one mean-value k-point, away from Γ, VASP relaxed eleven defect structures with PBEsol, and then, with r²SCAN, the best at each charge that the defect held. A relaxation stops, often at its first step in the second functional, once it is predicted to gain under 4 meV more in the first or 8 meV in the second, and that gain is counted. One that runs out of steps may have up to 50 meV left. The size correction (after Kumagai and Oba) uses a static permittivity of 10.1 to 10.4 by axis. Of two sites it is on the one that is lowest at a charge of +1, by 0.04 eV in PBEsol. Its other charges were started only there, and on another site its levels may differ.", "Only the nearest neighbours are listed, so longer bonds may be left out.", "The remaining notes are on the crystal's structure and ground state.", "The gap of an oxide of Zn, Cd, In or tetravalent Sn in r²SCAN is often half the real one."], "caution": "Some of these results are doubtful; see the notes after them.", "structure": {"cell": {"a": 3.276, "c": 23.46}, "sites": [["Cd", "2a", 0, 0, 0], ["Zn", "4e", 0, 0, 0.2028], ["Zn", "4e", 0, 0, 0.3914], ["O", "2c", 0, 0.5, 0.25], ["O", "4f", 0, 0.5, 0.0615], ["O", "4f", 0, 0.5, 0.6557]], "relaxed_in": "r²SCAN", "starting_structure": "a calculated one, made by putting other elements into a structure from the Materials Project or the Crystallography Open Database and relaxing it with the learned potential PET-OMat"}, "values": {"host_band_gap_eV": 2.91, "stable_charges": [1, 0], "transition_levels": [{"charges": "+1/0", "above_valence_band_eV": 2.89, "below_conduction_band_eV": 0.02, "kind": "shallow donor"}]}, "ground_state": {"method": "r²SCAN", "program": "our DFT code", "energy_above_hull_meV_per_atom": 38, "magnetic_order": "none"}, "notes_on_the_results": {"notes": ["VASP then ran DD-RSH-CAM on two of the defect's structures and on the perfect cell, with the atoms held. Those are the states that were stable in r²SCAN or might become so, and the hybrid hasn't tested any other charge. The valence-band top is the perfect cell's highest level, moved by r²SCAN's step from its k-point to the true top, and the gap of 2.9 eV is DD-RSH-CAM's by our DFT code. DD-RSH-CAM's share of exact exchange falls from 100% at short range to 19% at long range, which is the inverse of the crystal's electronic permittivity, and is half way between at 0.4 Å.", "As the Fermi level rises through the gap, the defect's charge goes from +1 to 0. (+1/0) is shallow: no deeper state of its electron was found, and a hydrogen-like model with a calculated band mass of 0.17 free-electron masses binds it by roughly 0.021 eV. No negative state was found to be stable in the gap.", "Counting from the valence-band top, the study from r²SCAN's energies, in HSE06's gap of 1.9 eV, has (+1/0) shallow, about 0.021 eV from the conduction-band bottom by a hydrogen-like model.", "At a charge of +1, it has 4 O at 1.79 Å, where Zn had 4 O at 1.98 Å.", "In DD-RSH-CAM some of the charge is in a band at a charge of 0, so that state is left out.", "At a charge of −1 the extra electrons spread widely from each of the search's usual starting structures that settled in PBEsol, whose conduction band lies too low. So four distorted starting structures were relaxed again at a k-point where that band lies 0.96 eV higher. None gave a settled structure with those electrons localised in the gap. A DX centre isn't ruled out.", "These further numbers aren't settled. A state at a charge of 0 isn't counted, since some of the charge is in a band. If it is counted, then by DD-RSH-CAM's own states, at +1 and 0, (+1/0) lies 0.18 eV inside the conduction band. The energy of so spread an electron depends on the cell. At its one k-point, the perfect crystal's lowest empty level lies 0.75 eV above the conduction-band bottom, and the electron gains up to 0.33 eV by exchange with itself.", "A shallow level's depth isn't the hybrid's own, since the model takes its mass and permittivity from the study in r²SCAN. In our tests on nine oxides of Zn, Cd or main-group metals, DD-RSH-CAM's gap was always wider than the measured one, by 0.7 eV on average. So this gap may be too wide, and levels may lie nearer one edge or both than is given."]}, "run_times": {"this_property": ["Our DFT code, r²SCAN DFPT permittivity and Born charges with their ground state (10 atoms, 288 k-points, 1,944-point k-mesh for the density and further k-points of its own for the field's response): 7.4 min on 4 vCPUs (AMD EPYC 9R45).", "Our DFT code, RPA@r²SCAN dielectric matrix at one q-point with its ground state (10 atoms, 9 k-points, 1,130 empty bands, 150 eV screening cutoff): 55 s on 16 vCPUs (Intel Xeon).", "Our DFT code, DD-RSH-CAM single point (10 atoms, 144 k-points): 23 min on 16 vCPUs (AMD EPYC).", "Our DFT code, r²SCAN single point (10 atoms, 81 k-points): 4 s on 4 vCPUs (Intel Xeon 6975P-C).", "Our DFT code, HSE06 single point (10 atoms, 144 k-points): 15 min on 16 vCPUs (AMD EPYC).", "Our DFT code, r²SCAN single point with band energies (10 atoms, 243 k-points, bands at 4 k-points): 8 s on 4 vCPUs (AMD EPYC 9R45).", "Our DFT code, r²SCAN DFPT Γ-point phonons, permittivity and Born charges with their ground state (10 atoms, 288 k-points, 1,944-point k-mesh for the density and further k-points of its own for the field's response): 9.3 min on 4 vCPUs (Intel Xeon 6975P-C).", "pydefect, finite-size charge corrections, 11 runs: 2 to 3 s each on 4 vCPUs (AMD EPYC), summing to 23 s.", "Its runs, timed or not, include those on the perfect crystal, and the semilocal search for the defect's structures."]}}